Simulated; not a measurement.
{"formula": "GdInO3", "space_group": "P6_3cm", "property": "magnetic ordering temperature, exchange couplings and magnons", "method": {"name": "r²SCAN fit to collinear orders' energies, with a classical Monte Carlo", "program": "The DFT code and UppASD 6.0.2", "known_error": "Our tests had too few crystals with such spins to give its error."}, "notes": ["These values belong to the calculated collinear order, which may well not be the real one, and another order would have others.", "The couplings are from the energies of collinear orders, with the relaxed crystal held. 12 runs were made, in cells of up to 60 atoms. The k-meshes have 12 to 32 points.", "The model leaves out anisotropy, which can hold a collinear order against a small gain.", "The Curie–Weiss temperature is much rougher than an ordering temperature, and can have the wrong sign where couplings compete.", "A coupling's neighbours are the number of such pairs that an atom of its first site has, on average.", "With the same couplings, quantum spins S would have mean-field and Curie–Weiss temperatures (S + 1)/S times as large as these classical ones.", "The model leaves out the spins' dipolar energy, which matters where they order at a few kelvin.", "An element's sites are numbered as they come in the structure.", "The remaining notes are on the crystal's structure and ground state.", "The gap of an oxide of Zn, Cd, In or tetravalent Sn in r²SCAN is often half the real one.", "r²SCAN can choose the wrong magnetic order, or give one to a crystal that really has none."], "caution": "Some of these results are doubtful; see the notes after them.", "values": {"curie_temperature_K": null, "mean_field_temperature_K": null, "curie_weiss_temperature_K": -17, "model_keeps_the_order": false, "magnon_bandwidth_meV": null, "mean_spins_with_what_they_induce_μB": {"Gd1": 7.0, "Gd2": 7.0}, "chief_couplings": [{"pair": "Gd2–Gd2", "distance_Å": 3.67, "neighbours": 3, "spins": "parallel", "J_meV": -0.69}, {"pair": "Gd2–Gd2", "distance_Å": 6.17, "neighbours": 2, "spins": "parallel", "J_meV": 0.01}, {"pair": "Gd1–Gd2", "distance_Å": 3.7, "neighbours": 6, "spins": "opposed", "J_meV": -0.74}, {"pair": "Gd1–Gd2", "distance_Å": 6.8, "neighbours": 6, "spins": "opposed", "J_meV": -0.01}]}, "measured": ["The measured magnetic order is antiferromagnetic, down to 1.8 K, from the magnetisation (Wu et al., arXiv:2108.02675, 2021).", "The measured Néel temperature is about 2.1 K, from the magnetisation (Wu et al., arXiv:2108.02675, 2021).", "The measured Weiss temperature is −7.41 K, from a Curie–Weiss fit, on a powder (Wu et al., arXiv:2108.02675, 2021).", "A real order can be non-collinear, or repeat over a longer distance than any of the few arrangements that are calculated.", "A measured Weiss temperature is the intercept of a fit, and depends on the range that is fitted and on the crystal field as well as on the exchange.", "Measured: Curie-Weiss temperature -7.41 K (from a Curie–Weiss fit, on a powder)."], "structure": {"cell": {"a": 6.358, "c": 12.344}, "sites": [["Gd", "2a", 0, 0, 0], ["Gd", "4b", "1/3", "2/3", 0.0364], ["In", "6c", 0.3336, 0, 0.2709], ["O", "2a", 0, 0, 0.3], ["O", "4b", "1/3", "2/3", 0.2453], ["O", "6c", 0.3065, 0, 0.1011], ["O", "6c", 0.3609, 0, 0.4392]], "relaxed_in": "r²SCAN", "starting_structure": "a measured one from the Crystallography Open Database"}, "ground_state": {"method": "r²SCAN", "program": "dft", "energy_above_hull_meV_per_atom": 0, "magnetic_order": "ferrimagnetic", "kind_of_order_is_decided_in_this_method": false}, "notes_on_the_results": {"notes": ["They are fitted to E = −Σ J e·e over pairs of unit vectors, so a positive J favours parallel spins. There are 7 couplings, out to 6.8 Å, which take in those of longer bonds. Of the couplings, 3 are too small to tell from none, and taken as none. The fit misses the energies by 0.00 meV per spin, where those energies span 3.0 meV per spin.", "All of one atom's couplings add up to: Gd1 +4.49, Gd2 +0.20 meV. In such a sum each counts as positive where it favours this order. In the model, parallel spins lie 3.0 meV per spin above this order, with the structure held.", "Cooled in UppASD, the model ends in a spiral or canted state, 0.29 meV per spin below this order. That gain is 26.2% of the cooled state's energy. In that state the Gd2–Gd2 pairs at 3.67 Å that are parallel in this order have a mean cosine of −0.41, and the Gd1–Gd2 pairs at 3.70 Å that are opposed in this order have a mean cosine of −0.54.", "In a classical Monte Carlo (UppASD) the cooled state orders at 3.2 K, against 8.9 K in mean field. Since that state isn't the collinear order that was calculated, neither of its temperatures is given as a value. Its layers or chains are hardly coupled, or their couplings cancel, and a lone layer or chain of such spins never quite orders. So the Monte Carlo's figure is only an estimate: the temperature at which the order spreads across the finite sample that was simulated, or across one of its layers. Whether and where the real crystal orders would depend on its anisotropy and on quantum fluctuations, which are left out. In a ferrimagnet the Curie–Weiss temperature describes only the susceptibility far above the transition, and says little about the transition itself.", "The remaining notes are on the crystal's structure and ground state.", "Learned potentials relaxed some other structures of this formula and put them higher, and DFT didn't calculate them, so one may still be lower.", "The magnetic order is undecided, since the lowest states are too close to rank with confidence.", "The gap depends on the order: in r²SCAN and on the same k-points, another state, with opposed spins and no net moment, has a gap that is 0.11 eV wider."]}, "run_times": {"this_property": ["r²SCAN single point, 5 runs (30 atoms, 32 k-points, spin-polarised): 77 to 94 s each on 4 vCPUs (AMD EPYC), summing to 7.0 min.", "r²SCAN single point, 7 runs (spin-polarised): from 49 s (30 atoms, 32 k-points) to 2.7 min (60 atoms, 12 k-points) on 16 vCPUs, summing to 13 min.", "UppASD, classical Heisenberg Monte Carlo temperature scan with the model's ground state (6 spins and 34 couplings per cell, supercells of some thousands of spins): 53 s on 16 vCPUs (AMD EPYC).", "Together these used 4.2 vCPU-hours."]}}